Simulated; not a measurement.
{"formula": "SrAg2GeSe2S2", "space_group": "C2", "property": "second-order optical susceptibility", "method": {"name": "r²SCAN perturbation theory to third order, for the electrons at low frequency with the ions held", "program": "The DFT code, with our own scripts for the figures over directions", "known_error": "The error of these figures isn't known, since our tests against measurement counted no such run."}, "notes": ["The response has local fields but no excitons, and keeps r²SCAN's own gap, which is about 0.6 eV on its k-mesh, though a mesh can miss the band edges.", "The remaining notes are on the crystal's structure and ground state.", "r²SCAN puts Cu's and Ag's filled d levels too high, so such a compound's gap is typically 0.6 to 1.1 eV too narrow, and can close."], "caution": "Some of these results are doubtful; see the notes after them.", "values": {"powder_d_pm_per_V": null, "largest_d_with_pump_and_harmonic_polarised_alike_pm_per_V": null}, "structure": {"cell": {"a": 10.447, "b": 7.096, "c": 6.952, "beta": 131.37}, "sites": [["Ag", "4c", 0.1927, 0, 0.207], ["Sr", "2a", 0, 0.4992, 0], ["Ge", "2b", 0, 0.0142, 0.5], ["Se", "4c", 0.1662, 0.8131, 0.8604], ["S", "4c", 0.1661, 0.1918, 0.4793]], "relaxed_in": "r²SCAN", "starting_structure": "a calculated one from the Open Quantum Materials Database"}, "ground_state": {"method": "r²SCAN", "program": "dft", "energy_above_hull_meV_per_atom": 8, "magnetic_order": "none"}, "notes_on_the_results": {"notes": ["This run failed a check, so its figures are only in these notes, as calculated, and aren't given as values. In r²SCAN the least direct gap is only 0.66 eV, under our limit of 0.7 eV, below which a response of third order depends strongly on the gap, and may not be converged.", "d = χ⁽²⁾/2 in pm/V, with x along a, y along b and z normal to both: d₁₆ = +11.9, d₂₃ = −10.9, d₂₂ = −6.24, d₁₄ = −3.32, and symmetry gives the rest.", "Kurtz and Perry's root mean square over orientations, as for a powder, is 10.3 pm/V. With the pump and its harmonic polarised alike, d reaches 14.5 pm/V, at θ = 40° from z and φ = 80° from x.", "The electrons' refractive index at low frequency is 2.416 for light polarised at θ = 48° from z and φ = 0° from x; 2.607 along b; 2.692 along c (x lies along a, and z is normal to a and b). Miller's ratio, the powder's d over the cube of the mean susceptibility of 5.63, is 0.058 pm/V. The run bounds its own numerical error at 0.01 pm/V in an entry of d."]}, "run_times": {"this_property": ["r²SCAN DFPT Raman tensors and χ⁽²⁾ with their ground state (8 atoms, 4×4×4 k-mesh, 900-point k-mesh for the density and further k-points of its own for the field's response): 33 min on 16 vCPUs (Intel Xeon)."]}}